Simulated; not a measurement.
{"formula": "Ta2VB6", "space_group": "P6/mmm", "property": "magnetocrystalline anisotropy and orbital moments", "method": {"name": "r²SCAN with spin–orbit coupling, in the projected form, by second variation, summed by tetrahedra", "program": "dft", "known_error": "On 20 ferromagnetic metals in our tests, given their measured structures and orders, it had the measured easy direction for 16 and the anisotropy constant within a factor of two for 10, but another order can reverse its sign. r²SCAN has no unique form for spins that can tilt. On 60 random magnets with small cells, in the DFT code but with smearing, older PAW data and coarser k-meshes, the spin–orbit part in its multicollinear form, which we trust less, differed from the projected form's by a median of 21%, and had the other sign for 6. In the projected form, second variation came within 10% of self-consistent runs for 56 of the 58 of those that had both."}, "notes": ["With so heavy an element, second variation can be a third off a self-consistent result.", "The anisotropy is for 0 K, and includes the dipolar energy. We haven't tested the orbital moments against measurements."], "caution": "The crystal's structure or ground state is in some doubt; see the notes after the results.", "values": {"anisotropy_constant_MJ_per_m3": 0.02, "anisotropy_energy_meV_per_magnetic_atom": 0.01, "easy_axis": "a", "hard_axis": "[120]", "direction_is_clear_of_the_k_point_error": false, "orbital_moments_μB": {"spins along a": {"Ta": -0.003, "V": 0.009}, "spins along c": {"Ta": -0.002, "V": 0.011}}}, "structure": {"cell": {"a": 3.06, "c": 9.638}, "sites": [["Ta", "2e", 0, 0, 0.3274], ["V", "1a", 0, 0, 0], ["B", "2d", "1/3", "2/3", 0.5], ["B", "4h", "1/3", "2/3", 0.1551]], "relaxed_in": "r²SCAN", "starting_structure": "a calculated one, made by putting other elements into a structure from the Materials Project or the Crystallography Open Database and relaxing it with the learned potential PET-OMat"}, "ground_state": {"method": "r²SCAN", "program": "dft", "energy_above_hull_meV_per_atom": 48, "magnetic_order": "antiferromagnetic", "kind_of_order_is_decided_in_this_method": false}, "notes_on_the_results": {"notes": ["In the calculated order, spins are opposed in 2/3 of the V–V pairs at 3.06 Å. The real crystal's pattern can be another.", "Spin–orbit coupling is added to the collinear state by second variation. In r²SCAN the spin moments within atomic spheres are V ±0.44 μB.", "The easiest direction comes out as a. Spins along c cost 0.0100 meV per magnetic atom more, and along [120], the hardest, 0.0147. The barrier between the first two is K = 0.0204 MJ/m³, to within about 0.0195 from the k-points and how they are summed. K is too near its error, so which direction is easier isn't settled. The order has less symmetry than the crystal, and this is for the domain whose spins are reversed by the shortest step along [110] and kept by that along a.", "In meV per magnetic atom, the energy along c less that along a is made of +0.0119 from spin–orbit coupling in second variation with smearing, −0.0022 from removing the smearing and +0.0003 from the dipolar fields between the atoms (without a sample's shape). Half the change in each element's spin–orbit energy is Ta −0.0063, V +0.0173, B +0.0001. That splits what two elements cause together equally between them, and would add up to the first part if second order were exact.", "Orbital moments are means over a site's atoms, projected on orthogonalised (Löwdin) atomic orbitals, in second variation, and positive where parallel to the atom's spin.", "The dipolar part is summed over the spin density of the run without spin–orbit coupling. It leaves out each atom's field on itself, taking an atom to be all the points that lie nearest to it.", "In its projected form, r²SCAN sees the spin density only along the direction that is being tested, so a tilt of the spins away from that direction has no exchange field.", "The finest k-mesh has 2,304 points. The directions' energies are summed on it by tetrahedra, which have no smearing but converge more slowly with the k-mesh. The density, the spin and orbital moments and the elements' shares have a Gaussian smearing of 0.1 eV. The PAW data and the cutoff, of 429 eV, are the defaults of the DFT code.", "The remaining notes are on the crystal's structure and ground state.", "Another structure of this formula, one from Alexandria in space group P6/mmm too but with its atoms arranged differently, lies 5 meV per atom below the crystal.", "The magnetic order is undecided, since the lowest states are too close to rank with confidence. Only some starts reach its moments, and DFT often gives such a metal moments that the real one lacks, so this one's may not be real."]}, "run_times": {"this_property": ["r²SCAN single point (18 atoms, 288 k-points, spin-polarised): 26 s on 4 vCPUs (Intel Xeon).", "NumPy and SciPy, dipolar sum over the spin density: 6 s on 4 vCPUs (Intel Xeon).", "r²SCAN single point with force-theorem magnetic anisotropy, continued from the converged state (18 atoms, 288 k-points, 2,304-point k-mesh for the non-self-consistent bands, spin-polarised): 8.7 min on 4 vCPUs (Intel Xeon).", "Together these used 37 vCPU-minutes."]}}